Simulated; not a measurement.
{"formula": "LuVO4", "space_group": "I4_1/amd", "property": "the optical frequencies, with the atoms that move in each", "method": {"name": "lattice dynamics at Γ, starting from the crystal as relaxed in RPBE", "program": "our DFT code", "run_in": "RPBE", "as_run": ["Our DFT code calculated the vibrations at Γ by perturbation theory in RPBE, for the relaxed crystal."], "in_general": "The harmonic frequencies at the zone centre of the primitive cell are calculated in the ground state's own method and magnetic order, for a metal or an insulator. They leave out the longitudinal shift, anharmonicity and the rest of the zone, so they can't show that a crystal is stable. Against 15 or more crystals' measurements, r²SCAN's and HSE06's highest frequency was typically 2 or 3% off, more if soft. Our DFT code gives the force constants, or VASP the forces on displaced atoms, from which our own scripts take them. The scripts impose the crystal's symmetry and the acoustic sum rule, and find the modes."}, "notes": ["Our DFT code calculated the vibrations at Γ by perturbation theory in RPBE, for the relaxed crystal."], "values": {"lowest_optical_vibration_at_Γ_in_cm⁻¹": 93, "highest_vibration_at_Γ_without_the_longitudinal_shift_in_cm⁻¹": 863}, "structure": {"origin_choice": 2, "cell": {"a": 7.17, "c": 6.31}, "sites": [["Lu", "4a", 0, 0.75, 0.125], ["V", "4b", 0, 0.25, 0.375], ["O", "16h", 0, 0.0643, 0.2006]], "relaxed_in": "RPBE", "starting_structure": "a measured one from the Crystallography Open Database"}, "notes_on_the_results": {"notes": ["Optical vibrations at Γ in cm⁻¹, each with the element that has the largest share of its kinetic energy: 93 (×2, 89% Lu), 99 (98% Lu), 113 (100% O), 156 (×2, 83% O), 156 (×2, 38% Lu), 161 (50% O), 187 (100% O), 211 (×2, 55% O), 217 (×2, 97% O), 247 (52% O), 261 (100% O), 304 (×2, 84% O), 348 (100% O), 353 (100% O), 380 (×2, 86% O), 418 (67% O), 429 (100% O), 463 (80% O), 746 (×2, 66% O), 773 (61% O), 784 (68% O), 802 (×2, 70% O), 844 (100% O), 863 (100% O). In a polar crystal these are the transverse frequencies.", "Each element's frequency in cm⁻¹, if one of its atoms moved in every primitive cell, all in step, with the other atoms held, as a root mean square over sites and directions: Lu 113, V 489 and O 472. The root mean square of all the frequencies at Γ, with the three acoustic ones as zero, is 437 cm⁻¹."]}, "run_times": {"this_calculation": ["Our DFT code, RPBE DFPT Γ-point phonons with their ground state (12 atoms, 5×5×5 k-mesh): 11 s on 16 vCPUs (AMD EPYC)."]}}